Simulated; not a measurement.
{"material": "ScRh₃ on diamond(001)", "family": "contacts to diamond", "design": {"semiconductor": "diamond", "face": "(001)", "contact": "ScRh3", "termination": null}, "name": "ScRh₃ on diamond(001)", "semiconductor": "diamond", "semiconductor_face": "(001)", "contact": "ScRh3", "contact_structure": "relaxed from COD 2310176", "contact_space_group": "Pm-3m", "spin": "none, so any magnetic order is left out", "terminating_element": null, "segregated_element": null, "method": "Periodic cells of alternating semiconductor and contact, each with two interfaces and its own orientation of the contact, which takes the strain. The learned potential PET-MAD chose each cell's endings and arrangement. Our DFT code then relaxed all but the semiconductor's middle in r²SCAN (PAW, 480 eV). A barrier joins r²SCAN's Fermi level to the bulk's HSE06 band edges through the electrostatic potential in that middle, with spin–orbit coupling in the valence edge. It and the interface energy are means of the cell's two interfaces. The interface energy is against the bulk semiconductor and the strained contact, whose strain energy is the learned potential's, at the chemical potentials given, which are in the middle of any range that is left free, and against the pure element for any added atoms. That with no reservoir has each cell at the potentials that favour it least, of those that the two crystals allow. A relaxation has settled once its forces are under 0.12 eV/Å and the next step promises under 0.03 eV, or once they are under 0.35 eV/Å and two steps have gained under 0.03 eV.", "check_against_measurements": {"summary": "This method failed its comparison with measurements on such contacts. Against published hole barriers of 38 contacts on bare or terminated diamond, it was 0.62 eV off (root mean square), and 0.31 eV too high on average. The difference between two contacts or terminations was 0.66 eV off, which ties with the 0.67 eV of predicting none. Compounds and interface energies are unchecked. That comparison came before terminated faces were made to keep their order, and a rerun of most of those cases was no better. The calculated gap is 5.30 eV, against a measured 5.47 (as quoted by Baumann and Nemanich, Journal of Applied Physics 83, 2072, 1998). So these values are this method's, and aren't known to be a real contact's.", "properties": {}}, "notes": ["with one cell, the barrier is that of the arrangement found, and another search could give a different one", "every interface is clean and at 0 K; the search lets the outer 3 to 4 Å of each crystal mix, which for a reactive metal can take up most or all of the contact, as that may be only 11 Å thick", "the search is short and can miss the lowest arrangement, and the barriers have no image lowering or band bending", "the k-mesh is shifted to leave out the zone's centre, so states at a band's very edge aren't sampled; a negative barrier means that the Fermi level lies in the band, and its size is rough", "VASP supplied the band edges' small steps from the k-mesh to the true extrema, and the spin–orbit shift"], "electron_barrier_eV": 4.2, "hole_barrier_eV": 1.1, "hse06_band_gap_eV": 5.3, "interface_energy_J_per_m2": 3.75, "interface_energy_with_no_reservoir_J_per_m2": 4.19, "values_are": "means over the cells", "cells_without_a_result": 0, "barrier_standard_error_eV": 0.14, "barrier_standard_error_is": "from the 0.14 eV by which such a contact's cells usually scatter", "chemical_potentials_against_the_elements_eV": {"C": 0.0, "Sc": -1.31, "Rh": -0.44}, "cells": [{"contact_face": "(100)", "contact_strains_percent": [2.2, 2.2], "area_angstrom2": 31.7, "formula": "C91Rh20Sc8", "electron_barrier_eV": 4.2, "hole_barrier_eV": 1.1, "interface_energy_J_per_m2": 3.75, "rough_electron_barriers_at_the_semiconductors_upper_and_lower_faces_from_the_field_in_its_middle_eV": [4.25, 4.14], "k_mesh": [6, 6, 1], "largest_force_eV_per_angstrom": 0.245, "relaxation_settled": true, "thickest_mixed_layer_angstrom": 0.0, "contact_atoms": 28, "contact_atoms_over_3.6_angstrom_from_the_semiconductors": 19, "structure_from_the_learned_potential": {"lattice_angstrom": [[2.518, 5.035, 0.0], [-5.035, 2.518, 0.0], [1.742, 0.642, 30.273]], "species": ["Rh", "Rh", "Rh", "Rh", "Sc", "Rh", "Rh", "Sc", "C", "C", "C", "C", "C", "C", "C", "C", "C", "C", "C", "C", "C", "C", "C", "C", "C", "C", "C", "C", "C", "C", "C", "C", "C", "C", "C", "C", "C", "C", "C", "C", "C", "C", "C", "C", "C", "C", "C", "C", "C", "C", "C", "C", "C", "C", "C", "C", "C", "C", "C", "C", "C", "C", "C", "C", "C", "C", "C", "C", "C", "C", "C", "C", "C", "C", "C", "C", "C", "C", "C", "C", "C", "C", "C", "C", "C", "C", "C", "C", "C", "C", "C", "C", "C", "C", "C", "C", "C", "C", "C", "Sc", "Rh", "Rh", "Sc", "Rh", "Rh", "Rh", "Rh", "Sc", "Sc", "Rh", "Rh", "Rh", "Rh", "Rh", "Rh", "Sc", "Sc", "Rh", "Rh"], "cartesian_positions_angstrom": [[-2.293, 2.588, -10.958], [0.195, 1.319, -10.946], [-1.031, 5.137, -10.919], [1.48, 3.892, -10.905], [-3.122, 4.499, -9.114], [-0.504, 3.272, -9.092], [-1.497, 6.94, -9.004], [1.049, 5.746, -8.923], [-1.243, 5.037, -7.982], [0.166, 2.559, -7.208], [-0.091, 5.053, -7.068], [-3.026, 2.493, -7.043], [-4.582, 2.483, -7.04], [-2.514, 5.033, -7.028], [0.063, 1.28, -6.319], [0.039, 3.778, -6.282], [-2.57, 3.765, -6.241], [-0.046, 6.294, -6.236], [-2.479, 6.283, -6.201], [-1.249, 1.266, -5.398], [-1.257, 3.734, -5.359], [1.266, 3.794, -5.348], [-3.779, 3.814, -5.306], [-1.264, 6.265, -5.269], [-1.255, 2.505, -4.475], [1.262, 5.038, -4.475], [1.259, 2.533, -4.437], [-1.257, 5.014, -4.435], [-3.783, 2.524, -4.431], [0.0, 5.036, -3.561], [-2.518, 2.518, -3.561], [-2.518, 5.036, -3.561], [0.0, 0.0, -3.561], [0.0, 2.518, -3.561], [0.0, 6.294, -2.67], [-2.518, 3.777, -2.67], [-2.518, 6.294, -2.67], [0.0, 1.259, -2.67], [0.0, 3.777, -2.67], [1.259, 3.777, -1.78], [-1.259, 1.259, -1.78], [-1.259, 3.777, -1.78], [-1.259, 6.294, -1.78], [-3.777, 3.777, -1.78], [1.259, 5.036, -0.89], [-1.259, 2.518, -0.89], [-1.259, 5.036, -0.89], [-3.777, 2.518, -0.89], [1.259, 2.518, -0.89], [-2.518, 5.036, 0.0], [0.0, 0.0, 0.0], [0.0, 2.518, 0.0], [0.0, 5.036, 0.0], [-2.518, 2.518, 0.0], [-2.518, 6.294, 0.89], [0.0, 1.259, 0.89], [0.0, 3.777, 0.89], [-2.518, 1.259, 0.89], [-2.518, 3.777, 0.89], [-1.259, 3.777, 1.78], [-1.259, 6.294, 1.78], [-3.777, 3.777, 1.78], [1.259, 3.777, 1.78], [-1.259, 1.259, 1.78], [-1.259, 5.036, 2.67], [-3.777, 2.518, 2.67], [1.259, 2.518, 2.67], [1.259, 5.036, 2.67], [-1.259, 2.518, 2.67], [0.0, 2.518, 3.561], [0.0, 5.036, 3.561], [-2.518, 2.518, 3.561], [-2.518, 5.036, 3.561], [0.0, 0.0, 3.561], [0.005, 1.256, 4.439], [-0.007, 3.782, 4.44], [-0.008, 6.302, 4.453], [-2.512, 6.283, 4.459], [-2.523, 3.78, 4.45], [-1.255, 1.274, 5.31], [1.252, 3.764, 5.314], [-3.779, 3.743, 5.346], [-1.26, 3.809, 5.336], [-1.26, 6.29, 5.391], [1.258, 5.035, 6.15], [-1.235, 2.592, 6.178], [-3.802, 4.97, 6.209], [-3.788, 2.494, 6.285], [-1.257, 5.046, 6.317], [-0.001, 2.518, 7.11], [-2.443, 2.523, 7.119], [2.431, 5.038, 7.121], [0.081, 5.049, 7.164], [-2.591, 4.994, 7.22], [-0.417, 1.273, 7.873], [0.456, 3.776, 7.947], [-2.999, 6.29, 7.946], [-2.027, 1.321, 7.971], [-2.522, 3.696, 8.044], [-1.092, 5.148, 9.584], [-2.466, 2.697, 9.768], [1.34, 3.821, 9.908], [0.081, 1.356, 9.958], [-1.783, 6.966, 11.68], [0.645, 5.752, 11.68], [-0.615, 3.288, 11.687], [-3.008, 4.502, 11.7], [0.07, 1.352, 13.586], [-1.19, 5.135, 13.64], [1.32, 3.864, 13.587], [-2.446, 2.611, 13.625], [-3.086, 4.501, 15.518], [0.704, 5.754, 15.512], [-0.554, 3.24, 15.518], [-1.829, 7.023, 15.511], [0.052, 1.351, 17.416], [-1.185, 5.138, 17.427], [1.331, 3.877, 17.429], [-2.463, 2.612, 17.418]]}, "structure_relaxed_in_r2scan": {"lattice_angstrom": [[2.518, 5.035, 0.0], [-5.035, 2.518, 0.0], [1.755, 0.581, 30.148]], "species": ["Rh", "Rh", "Rh", "Rh", "Sc", "Rh", "Rh", "Sc", "C", "C", "C", "C", "C", "C", "C", "C", "C", "C", "C", "C", "C", "C", "C", "C", "C", "C", "C", "C", "C", "C", "C", "C", "C", "C", "C", "C", "C", "C", "C", "C", "C", "C", "C", "C", "C", "C", "C", "C", "C", "C", "C", "C", "C", "C", "C", "C", "C", "C", "C", "C", "C", "C", "C", "C", "C", "C", "C", "C", "C", "C", "C", "C", "C", "C", "C", "C", "C", "C", "C", "C", "C", "C", "C", "C", "C", "C", "C", "C", "C", "C", "C", "C", "C", "C", "C", "C", "C", "C", "C", "Sc", "Rh", "Rh", "Sc", "Rh", "Rh", "Rh", "Rh", "Sc", "Sc", "Rh", "Rh", "Rh", "Rh", "Rh", "Rh", "Sc", "Sc", "Rh", "Rh"], "cartesian_positions_angstrom": [[-2.22, 2.708, -10.87], [0.214, 1.411, -10.93], [-0.998, 5.232, -10.907], [1.516, 4.019, -10.816], [-3.126, 4.541, -9.094], [-0.434, 3.441, -9.059], [-1.51, 7.0, -9.009], [1.086, 5.977, -8.847], [-1.288, 5.077, -7.969], [0.175, 2.561, -7.176], [-0.119, 5.039, -7.087], [-3.029, 2.505, -7.064], [-4.585, 2.49, -7.036], [-2.54, 5.04, -7.011], [0.058, 1.289, -6.31], [0.023, 3.774, -6.274], [-2.572, 3.768, -6.238], [-0.045, 6.296, -6.251], [-2.485, 6.292, -6.199], [-1.255, 1.275, -5.406], [-1.263, 3.734, -5.361], [1.267, 3.805, -5.344], [-3.779, 3.809, -5.304], [-1.262, 6.259, -5.281], [-1.255, 2.507, -4.473], [1.26, 5.05, -4.475], [1.259, 2.534, -4.441], [-1.26, 5.013, -4.442], [-3.779, 2.52, -4.433], [0.0, 5.036, -3.561], [-2.518, 2.518, -3.561], [-2.518, 5.036, -3.561], [0.0, 0.0, -3.561], [0.0, 2.518, -3.561], [0.0, 6.294, -2.67], [-2.518, 3.777, -2.67], [-2.518, 6.294, -2.67], [0.0, 1.259, -2.67], [0.0, 3.777, -2.67], [1.259, 3.777, -1.78], [-1.259, 1.259, -1.78], [-1.259, 3.777, -1.78], [-1.259, 6.294, -1.78], [-3.777, 3.777, -1.78], [1.259, 5.036, -0.89], [-1.259, 2.518, -0.89], [-1.259, 5.036, -0.89], [-3.777, 2.518, -0.89], [1.259, 2.518, -0.89], [-2.518, 5.036, 0.0], [0.0, 0.0, 0.0], [0.0, 2.518, 0.0], [0.0, 5.036, 0.0], [-2.518, 2.518, 0.0], [-2.518, 6.294, 0.89], [0.0, 1.259, 0.89], [0.0, 3.777, 0.89], [-2.518, 1.259, 0.89], [-2.518, 3.777, 0.89], [-1.259, 3.777, 1.78], [-1.259, 6.294, 1.78], [-3.777, 3.777, 1.78], [1.259, 3.777, 1.78], [-1.259, 1.259, 1.78], [-1.259, 5.036, 2.67], [-3.777, 2.518, 2.67], [1.259, 2.518, 2.67], [1.259, 5.036, 2.67], [-1.259, 2.518, 2.67], [0.0, 2.518, 3.561], [0.0, 5.036, 3.561], [-2.518, 2.518, 3.561], [-2.518, 5.036, 3.561], [0.0, 0.0, 3.561], [-0.001, 1.256, 4.439], [0.002, 3.78, 4.441], [-0.008, 6.3, 4.456], [-2.511, 6.285, 4.46], [-2.518, 3.78, 4.454], [-1.257, 1.28, 5.311], [1.257, 3.755, 5.321], [-3.781, 3.749, 5.341], [-1.252, 3.805, 5.34], [-1.261, 6.29, 5.392], [1.257, 5.039, 6.144], [-1.238, 2.587, 6.191], [-3.795, 4.965, 6.214], [-3.792, 2.501, 6.281], [-1.248, 5.041, 6.308], [0.001, 2.515, 7.112], [-2.458, 2.532, 7.126], [2.43, 5.033, 7.116], [0.089, 5.054, 7.154], [-2.569, 4.991, 7.206], [-0.413, 1.266, 7.883], [0.474, 3.768, 7.928], [-2.999, 6.291, 7.929], [-2.034, 1.321, 7.966], [-2.511, 3.702, 8.04], [-1.134, 5.192, 9.512], [-2.417, 2.707, 9.788], [1.349, 3.91, 9.897], [0.17, 1.429, 9.945], [-1.734, 7.013, 11.637], [0.682, 5.786, 11.644], [-0.576, 3.358, 11.688], [-2.935, 4.573, 11.665], [0.102, 1.407, 13.504], [-1.15, 5.196, 13.587], [1.364, 3.924, 13.585], [-2.418, 2.675, 13.594], [-3.056, 4.553, 15.467], [0.746, 5.822, 15.446], [-0.521, 3.288, 15.463], [-1.796, 7.084, 15.458], [0.07, 1.402, 17.378], [-1.142, 5.196, 17.393], [1.359, 3.918, 17.334], [-2.437, 2.674, 17.331]]}}], "notes_on_the_results": {"notes": ["the search could add or remove atoms at the chemical potentials given, as if from a reservoir, and the interface energy includes what that gained; had the two crystals been their only source, with pure elements left over, the same cells would give 4.19 J/m², or less if those elements reacted in turn"]}, "run_times": ["structure search with the learned potential PET-MAD (119 atoms): 1,069 s on 16 vCPUs (AMD EPYC).", "r²SCAN relaxation in our DFT code (119 atoms): 331 s on 16 vCPUs (Intel Xeon).", "r²SCAN single point in our DFT code (119 atoms): 256 s on 16 vCPUs (AMD EPYC)."]}